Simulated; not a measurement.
{"material": "amorphous SiO₂/largely crystalline HfO₂ with an oxide layer of 50% B and 50% Sc, at 10.9×10¹⁴ cations/cm²", "family": "thinner and thicker dipole layers between amorphous silica and largely crystalline hafnia", "design": {"dopant": "Sc", "codopant": "B", "share": 50, "cations": 12}, "added_cations_1e14_per_cm2": {"B": 5.44, "Sc": 5.44}, "method": "Learned potentials made this structure. NEP89 quenched the two films, and PET-MAD relaxed them, and then, with every mass set to 25 u, melted the middle of the stack at 5000 K, held it at 3200 K for 4.5 ps, cooled it to 1400 K in 9 ps and then to 100 K, and relaxed it. r²SCAN at 500 eV (PAW, Γ point, dipole correction) then relaxed it for up to 12 steps, towards 0.12 eV/Å. Atoms tagged 0 stayed where the potentials put them, and those tagged 2 moved as one body. The undoped stacks' and crystalline oxides' values were calculated beforehand in the DFT code, with the same PAW files. A threshold shift is the vacuum step of a blank, which is the same stack with a layer of HfO₂, less this stack's. The blank's layer has as many cations as this one. What HSE06 adds to the blank is taken from a blank with eight. No cell was tested for whether bonds still join the silica to the hafnia.", "check_against_measurements": "At this dose the method failed its check. With La, Al and Y, mean shifts from the blank were 0.37 V off, where predicting no shift gives 0.29, though the three came out in the measured order. From the stack with no layer, which wasn't the check's zero, they were 0.20 V off. The measured values were interpolated or scaled from other doses, and the other elements and quantities are unchecked at this one. No measured shift was compared for B. Measured with Sc alone, in other stacks: −0.05 V for a whole film of its oxide, with fixed charge taken out (Adachi et al., ECS Transactions 11(4), 157, 2007).", "limits": "There is no silicon channel, gate metal or fixed charge, and the layer was put at the interface by hand. The potentials have no explicit long-range electrostatics. PET-MAD's energies favour large dipoles more than r²SCAN's do, so it probably exaggerates differences between layers. The slab's free faces can set its gap. The melt's height is fixed by an assumed volume for each oxide, which the added thickness mostly repeats.", "note": "This is one small glass. Its step scatters from glass to glass by 0.6 to 1.2 V, depending on the layer, so only the mean of many is a prediction. A state's shares are as the DFT code divides it among the atoms, and another division would give other shares.", "zero_of_the_shifts": "The blank only adds HfO₂ to HfO₂, which should shift nothing, yet its vacuum step lies 0.41 ± 0.05 V from that of the stack with no layer, for an unknown cause. So the zero of these shifts is unsure by about that much, and those from the blank were mostly more negative than the measured ones. This layer's mean shift is negative from the blank and positive from the stack with no layer, so the calculation doesn't show which way it moves a threshold.", "threshold_shift_of_all_cells_V": {"mean": -0.246, "standard_error": 0.081, "cells": 127, "mean_from_the_stack_with_no_layer": 0.161}, "r2SCAN": {"vacuum_step_hafnia_less_silica_eV": -0.845, "slab_gap_eV": 4.302, "highest_filled_state_shares": {"O": 0.95, "Si": 0.0, "Hf": 0.04, "Sc": 0.01, "B": 0.01}, "lowest_empty_state_shares": {"O": 0.39, "Si": 0.0, "Hf": 0.55, "Sc": 0.06, "B": 0.0}, "threshold_shift_V": -0.931, "largest_force_left_eV_per_angstrom": 0.08, "dopants": {"B": {"effective_coordination_number": 2.92, "oxygen_bond_angstrom": 1.368, "share_of_its_oxygens_on_Si": 0.13, "share_of_its_oxygens_on_Hf": 0.47}, "Sc": {"effective_coordination_number": 4.41, "oxygen_bond_angstrom": 2.03, "share_of_its_oxygens_on_Si": 0.35, "share_of_its_oxygens_on_Hf": 0.43}}, "Si_O_Si_bridges": 44, "oxygens_on_one_Si": 8, "O_O_bonds": 0}, "structure_from_the_learned_potentials": {"cell_angstrom": [10.5, 10.5, 30.0], "elements": "O Si O Si O O O O O O Si O Si O O O O Si O Si O O O Si O O Si O O O O Si Si Si O O Si O Si O O O O O O O Si Si Si O Si O Si Si O Si O O O O Si O Si Si O O O O O O Si O O Hf O O O O O O O Hf O O Hf O O Hf Hf Hf Hf O O O O O Hf O O O O O Hf O Hf Hf Hf O Hf O Hf Hf O O O Hf O Hf Hf O O O O Hf O O O O O O Hf O O Hf O O Hf O O Hf Hf O O O O Sc O O B O O O O B O O O Sc B O Sc B O Sc Sc B O B O Sc O O O O", "tags": "100011000101101101011011100110011111000111001110001001111000010000000100112112122211122211122211212112212121122112112112212212222112221121122211111111111111111111111111111111", "positions_angstrom": [[1.284, 2.98, 10.383], [8.499, 0.38, 6.559], [6.005, 5.307, 8.151], [9.253, 5.872, 7.094], [6.955, 2.43, 12.252], [7.128, 3.726, 9.795], [2.183, 1.842, 8.34], [8.112, 10.235, 8.002], [0.698, 2.908, 6.419], [6.325, 9.089, 9.679], [9.8, 2.844, 7.266], [8.489, 6.212, 10.999], [0.984, 1.744, 9.41], [5.594, 0.103, 7.532], [2.148, 5.169, 11.254], [8.991, 1.277, 11.322], [1.512, 9.627, 8.008], [6.099, 9.068, 11.301], [10.091, 1.973, 8.603], [9.645, 6.599, 9.883], [4.507, 4.272, 10.098], [7.318, 10.379, 5.547], [6.744, 1.069, 9.847], [3.765, 5.07, 11.307], [6.914, 10.241, 12.054], [7.854, 5.862, 6.262], [1.434, 7.113, 6.245], [10.178, 9.562, 12.29], [2.858, 8.358, 9.91], [1.994, 0.681, 5.979], [9.397, 4.352, 7.632], [0.519, 8.199, 12.137], [10.431, 0.564, 11.749], [0.786, 4.397, 10.902], [0.17, 7.233, 13.379], [4.536, 9.207, 11.686], [5.011, 2.874, 6.344], [5.503, 6.865, 6.044], [4.252, 7.87, 6.052], [6.586, 7.685, 11.912], [2.124, 8.329, 12.302], [0.804, 0.459, 10.36], [9.069, 6.907, 8.357], [4.816, 9.271, 5.336], [0.079, 7.681, 10.637], [4.137, 6.643, 11.429], [7.536, 6.505, 12.346], [2.5, 8.381, 8.4], [2.096, 2.129, 6.735], [8.59, 2.023, 6.536], [3.414, 8.099, 11.378], [5.71, 4.23, 5.763], [5.738, 3.947, 9.027], [9.58, 7.135, 14.577], [6.887, 5.04, 12.472], [7.357, 1.129, 11.37], [0.01, 5.236, 9.764], [1.685, 7.072, 7.864], [0.053, 6.23, 6.126], [9.991, 10.393, 6.253], [1.025, 9.971, 6.478], [4.093, 4.345, 12.763], [6.66, 10.376, 8.714], [6.28, 5.552, 6.55], [3.852, 8.416, 7.518], [5.303, 1.534, 5.462], [3.381, 3.003, 6.31], [5.571, 2.79, 7.888], [1.128, 8.597, 5.65], [10.164, 4.137, 12.059], [5.718, 0.02, 5.909], [2.946, 6.941, 5.559], [8.106, 2.574, 20.731], [8.197, 9.521, 19.241], [6.411, 9.245, 22.844], [5.347, 0.261, 16.104], [8.252, 5.398, 20.928], [6.408, 3.998, 22.846], [6.736, 4.577, 15.202], [8.161, 3.672, 24.657], [8.16, 8.924, 24.658], [4.658, 5.113, 23.139], [6.56, 7.546, 16.127], [1.26, 0.109, 20.969], [9.896, 1.592, 20.522], [9.909, 9.246, 22.841], [1.167, 1.23, 24.604], [8.159, 10.361, 23.131], [1.158, 4.199, 19.245], [2.956, 1.435, 20.579], [7.975, 4.105, 19.384], [9.912, 1.272, 22.65], [4.661, 1.23, 24.604], [2.907, 4.0, 22.846], [6.285, 5.542, 19.041], [9.944, 0.205, 19.056], [4.661, 10.36, 23.132], [6.296, 3.012, 18.972], [1.158, 3.67, 24.664], [2.993, 2.85, 18.662], [3.95, 5.183, 14.913], [6.41, 6.523, 22.655], [2.909, 7.776, 24.236], [2.856, 5.457, 19.169], [2.909, 2.523, 24.231], [4.623, 4.244, 19.307], [9.91, 2.526, 24.232], [4.546, 2.733, 20.689], [6.544, 5.706, 16.733], [1.155, 8.923, 24.658], [1.16, 5.111, 23.139], [9.979, 6.793, 20.625], [6.56, 0.194, 18.876], [2.912, 1.276, 22.644], [8.139, 0.125, 20.987], [2.928, 6.818, 20.636], [4.655, 3.67, 24.66], [6.326, 7.013, 20.454], [6.026, 9.213, 17.126], [9.913, 3.995, 22.845], [8.152, 1.233, 24.602], [1.103, 5.369, 21.062], [1.166, 6.483, 24.608], [1.158, 10.362, 23.131], [4.609, 0.24, 21.008], [2.914, 6.526, 22.652], [2.908, 9.251, 22.849], [9.909, 6.522, 22.654], [8.161, 6.482, 24.61], [9.803, 3.155, 18.875], [6.286, 1.426, 20.446], [6.408, 1.273, 22.646], [4.661, 8.92, 24.658], [6.41, 7.774, 24.236], [3.504, 1.678, 16.635], [8.179, 4.836, 17.492], [9.91, 7.778, 24.234], [4.666, 5.392, 21.013], [2.607, 0.57, 18.633], [6.408, 2.525, 24.229], [8.162, 5.112, 23.137], [4.66, 6.48, 24.614], [1.189, 2.64, 20.596], [6.684, 8.15, 18.814], [4.933, 2.226, 14.82], [1.139, 9.62, 19.124], [8.354, 7.969, 20.612], [2.816, 6.626, 16.427], [3.041, 1.668, 17.882], [9.554, 8.484, 15.492], [4.575, 5.132, 17.161], [9.669, 2.902, 15.112], [4.537, 7.892, 20.482], [3.243, 4.56, 13.918], [1.182, 7.94, 20.341], [10.309, 5.82, 18.932], [9.992, 5.979, 15.637], [5.919, 3.554, 13.816], [3.049, 7.826, 17.178], [8.124, 9.658, 17.038], [8.134, 3.912, 11.378], [9.138, 8.794, 16.776], [2.006, 4.172, 13.998], [0.667, 6.582, 17.229], [0.412, 3.079, 13.701], [4.638, 1.379, 15.824], [4.214, 8.394, 17.354], [3.725, 5.592, 16.2], [1.094, 4.534, 17.226], [9.766, 4.008, 16.608], [0.695, 1.383, 12.852], [8.225, 6.883, 13.74], [1.866, 8.254, 17.701], [9.766, 8.263, 17.898]]}, "structure_after_r2SCAN": {"cell_angstrom": [10.5, 10.5, 30.0], "elements": "O Si O Si O O O O O O Si O Si O O O O Si O Si O O O Si O O Si O O O O Si Si Si O O Si O Si O O O O O O O Si Si Si O Si O Si Si O Si O O O O Si O Si Si O O O O O O Si O O Hf O O O O O O O Hf O O Hf O O Hf Hf Hf Hf O O O O O Hf O O O O O Hf O Hf Hf Hf O Hf O Hf Hf O O O Hf O Hf Hf O O O O Hf O O O O O O Hf O O Hf O O Hf O O Hf Hf O O O O Sc O O B O O O O B O O O Sc B O Sc B O Sc Sc B O B O Sc O O O O", "tags": "100011000101101101011011100110011111000111001110001001111000010000000100112112122211122211122211212112212121122112112112212212222112221121122211111111111111111111111111111111", "positions_angstrom": [[1.273, 2.917, 10.426], [8.499, 0.38, 6.559], [6.005, 5.307, 8.151], [9.253, 5.872, 7.094], [7.007, 2.416, 12.224], [7.127, 3.726, 9.784], [2.183, 1.842, 8.34], [8.112, 10.235, 8.002], [0.698, 2.908, 6.419], [6.309, 9.091, 9.675], [9.8, 2.844, 7.266], [8.489, 6.226, 11.001], [0.982, 1.713, 9.41], [5.594, 0.103, 7.532], [2.116, 5.153, 11.198], [9.013, 1.189, 11.304], [1.512, 9.627, 8.008], [6.086, 9.06, 11.298], [10.091, 1.973, 8.603], [9.646, 6.545, 9.874], [4.485, 4.256, 10.065], [7.318, 10.379, 5.547], [6.758, 1.066, 9.842], [3.733, 5.045, 11.271], [6.906, 10.228, 12.049], [7.854, 5.862, 6.262], [1.434, 7.113, 6.245], [10.152, 9.44, 12.202], [2.871, 8.369, 9.905], [1.994, 0.681, 5.979], [9.397, 4.352, 7.632], [0.536, 8.104, 12.096], [10.436, 0.453, 11.712], [0.759, 4.335, 10.927], [0.168, 7.13, 13.32], [4.528, 9.187, 11.698], [5.011, 2.874, 6.344], [5.503, 6.865, 6.044], [4.252, 7.87, 6.052], [6.566, 7.672, 11.899], [2.131, 8.275, 12.301], [0.809, 0.4, 10.322], [9.069, 6.907, 8.357], [4.816, 9.271, 5.336], [0.164, 7.572, 10.586], [4.123, 6.612, 11.395], [7.513, 6.493, 12.332], [2.5, 8.381, 8.4], [2.096, 2.129, 6.735], [8.59, 2.023, 6.536], [3.419, 8.075, 11.369], [5.71, 4.23, 5.763], [5.738, 3.947, 9.027], [9.591, 7.088, 14.534], [6.863, 5.028, 12.423], [7.382, 1.099, 11.359], [-0.077, 5.124, 9.787], [1.685, 7.072, 7.864], [0.053, 6.23, 6.126], [9.991, 10.393, 6.253], [1.025, 9.971, 6.478], [4.061, 4.296, 12.704], [6.66, 10.376, 8.714], [6.28, 5.552, 6.55], [3.852, 8.416, 7.518], [5.303, 1.534, 5.462], [3.381, 3.003, 6.31], [5.571, 2.79, 7.888], [1.128, 8.597, 5.65], [10.159, 4.066, 12.1], [5.718, 0.02, 5.909], [2.946, 6.941, 5.559], [8.219, 2.719, 20.676], [8.26, 9.663, 19.151], [6.501, 9.405, 22.769], [5.288, 0.206, 16.026], [8.317, 5.558, 20.86], [6.498, 4.158, 22.77], [6.721, 4.517, 15.127], [8.251, 3.832, 24.581], [8.25, 9.083, 24.582], [4.748, 5.272, 23.064], [6.64, 7.512, 16.068], [1.343, 0.238, 20.876], [9.998, 1.708, 20.437], [9.999, 9.406, 22.766], [1.257, 1.39, 24.529], [8.249, 10.521, 23.056], [1.253, 4.332, 19.219], [3.051, 1.551, 20.502], [8.077, 4.231, 19.335], [10.002, 1.431, 22.575], [4.751, 1.39, 24.528], [2.997, 4.159, 22.771], [6.378, 5.66, 18.937], [10.032, 0.302, 18.965], [4.751, 10.52, 23.057], [6.392, 3.141, 18.942], [1.248, 3.83, 24.589], [3.091, 2.944, 18.603], [3.898, 5.065, 14.876], [6.5, 6.682, 22.579], [2.999, 7.936, 24.16], [2.947, 5.578, 19.116], [2.999, 2.683, 24.156], [4.712, 4.36, 19.255], [10.0, 2.685, 24.157], [4.616, 2.876, 20.641], [6.593, 5.666, 16.655], [1.245, 9.083, 24.583], [1.25, 5.27, 23.063], [10.06, 6.943, 20.552], [6.656, 0.342, 18.795], [3.002, 1.436, 22.569], [8.231, 0.268, 20.902], [3.028, 6.964, 20.564], [4.745, 3.83, 24.584], [6.418, 7.123, 20.384], [6.079, 9.19, 17.027], [10.003, 4.155, 22.77], [8.243, 1.393, 24.526], [1.186, 5.523, 20.989], [1.256, 6.642, 24.533], [1.248, 10.522, 23.056], [4.701, 0.378, 20.925], [3.004, 6.686, 22.576], [2.998, 9.41, 22.774], [9.999, 6.682, 22.579], [8.252, 6.642, 24.534], [9.912, 3.241, 18.825], [6.385, 1.559, 20.374], [6.498, 1.432, 22.57], [4.751, 9.079, 24.582], [6.501, 7.934, 24.161], [3.596, 1.814, 16.558], [8.234, 4.805, 17.387], [10.0, 7.938, 24.158], [4.778, 5.542, 20.935], [2.686, 0.673, 18.533], [6.498, 2.684, 24.154], [8.252, 5.272, 23.061], [4.75, 6.639, 24.538], [1.29, 2.772, 20.548], [6.745, 8.285, 18.757], [4.921, 2.11, 14.632], [1.228, 9.732, 19.016], [8.446, 8.12, 20.525], [2.866, 6.633, 16.337], [3.13, 1.777, 17.807], [9.609, 8.459, 15.416], [4.616, 5.131, 17.089], [9.785, 2.764, 15.201], [4.638, 8.024, 20.434], [3.211, 4.457, 13.866], [1.27, 8.069, 20.242], [10.333, 5.905, 18.873], [10.005, 5.946, 15.597], [5.897, 3.516, 13.745], [3.112, 7.815, 17.109], [8.166, 9.701, 16.915], [8.144, 3.918, 11.357], [9.186, 8.833, 16.688], [1.984, 4.034, 13.91], [0.689, 6.654, 17.156], [0.407, 2.913, 13.702], [4.638, 1.35, 15.712], [4.302, 8.316, 17.332], [3.732, 5.56, 16.142], [1.185, 4.627, 17.199], [9.874, 3.973, 16.624], [0.706, 1.221, 12.846], [8.218, 6.852, 13.721], [1.934, 8.3, 17.598], [9.823, 8.344, 17.817]]}, "run_times": ["melt and quench of 2 cells with the learned potential PET-MAD, 64 runs (174 atoms): 3,039 to 5,379 s each on 4 vCPUs (AMD EPYC).", "r²SCAN relaxation, 127 runs (174 atoms): 98 to 826 s each on 16 vCPUs (AMD EPYC, Intel Xeon).", "HSE06 single point, 4 runs (174 atoms): 584 to 919 s each on 16 vCPUs (AMD EPYC, Intel Xeon)."]}